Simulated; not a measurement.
{"formula": "C7H13BF3N", "space_group": "P2_1/m", "property": "band gap under pressure", "method": {"name": "r²SCAN+rVV10, from cells of slightly less and more volume with the shape and atoms relaxed, at 0 K", "program": "dft", "known_error": "In our tests of r²SCAN on nine mostly stiff crystals without moments, the gap's dE/d ln V was on average 1.0 eV from the measured one and its dE/dP 7 meV per GPa, though a soft crystal's error per GPa can be many times that."}, "notes": ["Its molecules, chains or layers are only weakly bound to one another, so the modulus, and any slope per GPa, is rough.", "The remaining notes are on the crystal's structure and ground state.", "In a crystal of molecules, the gap in r²SCAN+rVV10 was typically 35 to 45% narrower than by G₀W₀ in our tests."], "caution": "Some of these results are doubtful; see the notes after them.", "values": {"gap_slope_with_pressure_meV_per_GPa": 201, "gap_slope_with_log_volume_eV": -2.61, "least_direct_gap_slope_with_log_volume_eV": -2.81, "hydrostatic_bulk_modulus_GPa": 13.0}, "structure": {"cell": {"a": 5.832, "b": 8.552, "c": 7.698, "beta": 95.59}, "sites": [["C", "2e", 0.0274, 0.25, 0.1166], ["C", "2e", 0.1075, 0.25, 0.3128], ["C", "2e", 0.8969, 0.25, 0.4162], ["C", "4f", 0.2482, 0.6051, 0.6334], ["C", "4f", 0.322, 0.6074, 0.8306], ["H", "2e", 0.9497, 0.25, 0.5561], ["H", "4f", 0.0856, 0.1468, 0.051], ["H", "4f", 0.1495, 0.4989, 0.6006], ["H", "4f", 0.2124, 0.1465, 0.3458], ["H", "4f", 0.2559, 0.5066, 0.8957], ["H", "4f", 0.3989, 0.6033, 0.5596], ["H", "4f", 0.5084, 0.6093, 0.8596], ["B", "2e", 0.6927, 0.25, 0.8779], ["N", "2e", 0.7693, 0.25, 0.0859], ["F", "2e", 0.4542, 0.25, 0.8539], ["F", "4f", 0.2166, 0.6159, 0.1909]], "relaxed_in": "r²SCAN+rVV10", "starting_structure": "a measured one from the Crystallography Open Database"}, "ground_state": {"method": "r²SCAN+rVV10", "program": "dft", "energy_above_hull_meV_per_atom": 90, "band_gap_eV": 7.07, "magnetic_order": "none"}, "notes_on_the_results": {"notes": ["With 2% less and more volume (steps of 0.02 in ln V), and the shape and atoms relaxed, the pressure changes by +0.28 and −0.24 GPa, which is a bulk modulus of 13.0 GPa. Each 1% of volume changes a by 0.40%, b by 0.21% and c by 0.36%, and the angles too.", "The r²SCAN+rVV10 gap changes by +53 meV when squeezed and by −51 meV when stretched, so dE/d ln V is −2.61 eV and dE/dP is 201.3 meV per GPa.", "The least direct gap changes by +57 meV when squeezed and by −56 meV when stretched, so its dE/d ln V is −2.81 eV and its dE/dP is 216.3 meV per GPa.", "Its elastic constants didn't settle whether the structure is mechanically stable, and these results are for it with its symmetry kept.", "The remaining notes are on the crystal's structure and ground state.", "Its volume ends 11% smaller than in the measured structure from which it began. The calculation leaves out thermal and zero-point expansion."]}, "run_times": {"this_property": ["r²SCAN+rVV10 relaxation in a fixed cell, 9 runs (50 atoms, 112 k-points): from 11 s (2 steps) to 57 s (5 steps) on 16 vCPUs, summing to 5.1 min.", "r²SCAN+rVV10 single point with band energies, 3 runs (50 atoms, 24 k-points, bands at 40 k-points): 9 to 16 s each on 16 vCPUs, summing to 39 s.", "Together these used 92 vCPU-minutes."]}}